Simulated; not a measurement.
{"formula": "Nd3IrO7", "space_group": "P2_1/c", "property": "electric field gradients and quadrupole couplings", "method": {"name": "r²SCAN", "program": "our DFT code", "known_error": "These runs use our DFT code's usual PAW data, as the ground state did."}, "notes": ["The gradients are for atoms at rest. Vzz is the tensor's principal value of largest size. A coupling is the size of eQVzz/h, for the isotope's tabulated quadrupole moment Q (Stone, IAEA, INDC(NDS)-0833, 2021). A site's number counts its element's sites in the structure's order.", "Spin–orbit coupling is left out, which can move the gradients at and beside Ir. In our tests it moved some heavy elements' by next to nothing, and Bi's in Bi₂Se₃ by over half.", "The gradients are those of the magnetic state, whose order, uneven filling of the orbitals or slight distortion can give a site a gradient or an asymmetry that the structure's symmetry forbids. Where it makes a site's atoms differ, the largest is given. An NQR line leaves out the hyperfine field of that order, which would split it.", "The gradient at Ir depends on how its open d shell is filled, which spin–orbit coupling, left out here, can change. In our tests on four salts of Fe with nearly degenerate d orbitals, the splittings were mostly 1.6 to 3 times too large.", "Any hyperfine field from the 4f moments of Nd is left out.", "The remaining notes are on the crystal's structure and ground state.", "Nd is calculated as trivalent, with its 4f electrons held in the core, so their moment and levels are left out. Its PAW file is pslibrary's, regenerated with an added f projector that was set by agreement with VASP.", "With spin–orbit coupling a gap in r²SCAN is usually too narrow, so it needn't be nearer the real one than the gap without.", "The ground state's values with spin–orbit coupling are our DFT code's without it, plus the changes that VASP finds in r²SCAN, since our DFT code can't add it with our PAW files that hold 4f electrons in the core.", "The magnetic orders were compared without spin–orbit coupling, which is strong on Ir, and can change which is lowest.", "r²SCAN can choose the wrong magnetic order, or give one to a crystal that really has none."], "caution": "Some of these results are doubtful; see the notes after them.", "values": {"sites": {"Nd1": {"Vzz_1e21_V_per_m2": null}, "Nd2": {"Vzz_1e21_V_per_m2": null}, "Nd3": {"Vzz_1e21_V_per_m2": null}, "Ir1": {"Vzz_1e21_V_per_m2": -12.5, "asymmetry": 0.95, "Vzz_axis": "at 54° to its shortest bond (to O)", "isotope": "191Ir", "quadrupole_coupling_size_MHz": 247, "highest_NQR_line_MHz": 141}, "Ir2": {"Vzz_1e21_V_per_m2": -12.6, "asymmetry": 0.89, "Vzz_axis": "at 61° to its shortest bond (to O)", "isotope": "191Ir", "quadrupole_coupling_size_MHz": 248, "highest_NQR_line_MHz": 139}, "O1": {"Vzz_1e21_V_per_m2": 4.98, "asymmetry": 0.12, "isotope": "17O", "quadrupole_coupling_size_MHz": 3.08, "highest_NQR_line_MHz": 0.923}, "O2": {"Vzz_1e21_V_per_m2": 9.45, "asymmetry": 0.36, "isotope": "17O", "quadrupole_coupling_size_MHz": 5.85, "highest_NQR_line_MHz": 1.71}, "O3": {"Vzz_1e21_V_per_m2": 10.8, "asymmetry": 0.07, "isotope": "17O", "quadrupole_coupling_size_MHz": 6.68, "highest_NQR_line_MHz": 2.0}, "O4": {"Vzz_1e21_V_per_m2": 5.08, "asymmetry": 0.1, "isotope": "17O", "quadrupole_coupling_size_MHz": 3.14, "highest_NQR_line_MHz": 0.941}, "O5": {"Vzz_1e21_V_per_m2": 10.1, "asymmetry": 0.31, "isotope": "17O", "quadrupole_coupling_size_MHz": 6.26, "highest_NQR_line_MHz": 1.84}, "O6": {"Vzz_1e21_V_per_m2": 1.69, "asymmetry": 0.2, "isotope": "17O", "quadrupole_coupling_size_MHz": 1.05, "highest_NQR_line_MHz": 0.311}, "O7": {"Vzz_1e21_V_per_m2": -1.64, "asymmetry": 1.0, "isotope": "17O", "quadrupole_coupling_size_MHz": 1.02, "highest_NQR_line_MHz": 0.269}}}, "structure": {"cell": {"a": 6.646, "b": 7.492, "c": 13.227, "beta": 110.95}, "sites": [["Nd", "4e", 0.0282, 0.2446, 0.2915], ["Nd", "4e", 0.4117, 0.7413, 0.485], ["Nd", "4e", 0.4695, 0.0008, 0.745], ["Ir", "2a", 0, 0, 0], ["Ir", "2c", 0, 0, 0.5], ["O", "4e", 0.0213, 0.5473, 0.3627], ["O", "4e", 0.0809, 0.0408, 0.661], ["O", "4e", 0.0909, 0.7497, 0.549], ["O", "4e", 0.2935, 0.0411, 0.5158], ["O", "4e", 0.326, 0.0397, 0.054], ["O", "4e", 0.3381, 0.7248, 0.8017], ["O", "4e", 0.3927, 0.236, 0.3299]], "relaxed_in": "r²SCAN", "starting_structure": "a calculated one from the Materials Project"}, "ground_state": {"method": "r²SCAN", "program": "our DFT code", "energy_above_hull_meV_per_atom": 0, "magnetic_order_without_4f_moments": "ferrimagnetic", "kind_of_order_is_decided_in_this_method": false}, "notes_on_the_results": {"notes": ["In 10²¹ V/m², Vzz comes out as −21.7 (asymmetry 0.43) at Nd1, −24.2 (asymmetry 0.38) at Nd2 and +19.2 (asymmetry 0.98) at Nd3. That isn't given as a value, since the 4f electrons are frozen as a round shell, which leaves out their own gradient.", "By Löwdin's projections in our DFT code, Ir1's d orbitals hold 6.75 electrons, and dxy + dx²−y² − (dxz + dyz)/2 − dz² is −0.11, with z along the axis of Vzz; Ir2's d orbitals hold 6.77 electrons, and dxy + dx²−y² − (dxz + dyz)/2 − dz² is −0.12, with z along the axis of Vzz. These counts move charge from anions to cations, so they compare only between sites with like neighbours, and to about 0.03 electron. A positive imbalance makes Vzz more positive, but uneven p orbitals, which aren't counted, often outweigh it.", "The gradient at Ir1 and Ir2 is less sure than the known error says.", "Where the asymmetry is near 1, Vzz's sign and axis say little.", "The remaining notes are on the crystal's structure and ground state.", "Its opposed Ir moments are equal, as in an antiferromagnet, and it counts as ferrimagnetic only because no symmetry relates their sites.", "The ground state's band edges weren't searched for again with spin–orbit coupling, so its gap with that may be too wide.", "Without a U, the gap in r²SCAN of a compound with moments on an open d shell can be several times too narrow.", "By the formula's charges, its Ir has four 5d electrons, and in an octahedron spin–orbit coupling usually leaves such an ion with no moment (J = 0). So the real crystal may well have no moments on Ir, and no order of them. In our tests K₂OsBr₆ and Ba₂YIrO₆ kept their moments even with the coupling, though both are really non-magnetic (Warzanowski et al., doi:10.1103/PhysRevB.108.125120, 2023; and Hammerath et al., arXiv:1707.06027, 2017)."]}, "run_times": {"this_property": ["Our DFT code, r²SCAN single point with electric field gradients (44 atoms, 72 k-points, spin-polarised): 4.1 min on 16 vCPUs (Intel Xeon).", "Our DFT code, r²SCAN single point (44 atoms, 72 k-points, spin-polarised): 2.1 min on 16 vCPUs (AMD EPYC).", "Together these used 99 vCPU-minutes."]}}